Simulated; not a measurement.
{"property": "capture of carriers at a defect's level", "host": "SiGe, ordered as zinc blende (the real alloy is random)", "formula": "SiGe", "space_group": "F-43m", "defect": "a vacancy of Si next to an interstitial H", "symbol": "v_Si–H_i", "level": "(-1/-2)", "series": ["Capture at the levels of v_Si–H_i in SiGe, ordered as zinc blende (the real alloy is random)", "Capture at the (-1/-2) level of v_Si in SiGe, ordered as zinc blende (the real alloy is random), alone and with a neighbouring defect", "Capture at the (-1/-2) level of H_i in SiGe, ordered as zinc blende (the real alloy is random), alone and with a neighbouring defect"], "method": "Every value is calculated by DFT, and not measured, in our plane-wave PAW DFT code. Each is under its method's name: the screened hybrid HSE06; DD-r²SCAN, which is r²SCAN with a share of 1/ε∞ = 0.081 of unscreened exact exchange; the middle-range hybrid HISS; or plain r²SCAN, whose gap is too narrow. The cell has 216 sites, on r²SCAN's lattice, with a shifted 2×2×2 k-mesh and smooth cutoffs centred on 480 eV (HSE06 and HISS) and 510 eV (DD-r²SCAN and r²SCAN). The defect's runs and the band edges take large frozen cores for Ge. Each charge's start came from a search of many sites, shapes and spins in r²SCAN and HSE06, on an earlier build. HSE06 relaxed those starts. To find two states that a downhill path joins, one charge's structure is then given the other charge and relaxed. Each method relaxed both states at those spins, and followed each along the line through the minima, with closed shells kept unpolarised. Lower electronic states were searched for at both minima's structures, and not at the other points. The points take a looser SCF tolerance than the default, which moved a test's energy by under 0.2 meV. Where the carrier leaves its orbital on the defect, the difference of the two curves is extended as a straight line. Levels have Kumagai and Oba's correction (Phys. Rev. B 89, 195205), and count from that method's own band edges. Cross-sections follow Alkauskas, Yan and Van de Walle (Phys. Rev. B 90, 075202), on each method's anharmonic curves. All take HSE06's electron–phonon coupling with the bands within 26 meV of the edge, uncorrected for the cell's charge, and a point charge's Sommerfeld factor at HSE06's harmonic mean mass. That analysis is by our own code. There is no spin–orbit coupling, dispersion term, vibrational entropy or narrowing of the gap by vibrations.", "lab_check": {"result": "This kind missed most of the marks that were set before it was compared with measurements. Only its levels passed. The figures are HSE06's, mostly for Si, Ge and GaN, and no gate oxide or silicon nitride was checked.", "levels": "Passed in HSE06 and DD-r²SCAN, and missed in the other two. 55 of 57 were found, and missed by 0.13 eV on average (10% of the gap), and by up to 0.67. DD-r²SCAN's missed by 0.13, HISS's by 0.18 and r²SCAN's by 0.28. Differences within a host missed by 0.14 eV, which is 90% of their mean size, though those over 0.2 eV had the right sign in 93% of pairs. The only three in oxides (Ga₂O₃ and ZnO) were all about 0.4 eV too shallow (34 to 71% of their depth). HSE06's gaps of GaN and AlN are 8% too narrow, and the other hybrids' 5 to 16% too wide. Oxides' gaps may be further off.", "relaxation_energies": "Missed. 20 were too large by 0.17 eV on average (53% of the measured mean), as an offset and not a factor, and the other hybrids' were larger still. In GaN about 0.07 eV of that comes from how the measured ones are defined. Changes within a host were good to 28%, and those over 0.1 eV had the right sign in 96% of pairs. Ten phonon energies were 37% too low, largely as they leave out the ions beyond the cell.", "light": "Missed. All 16 energies were too low, by 0.45 eV on average (17%; DD-r²SCAN's missed by 12% and HISS's by 11%) and by up to 1.3 in ZnO, though changes over 0.2 eV within a host all had the right sign. Ten widths in GaN were within 11% on average, but their order was unreliable.", "cross_sections": "Missed badly. 30 of 44 got a value. The 16 that release under three times their relaxation energy were off by a median factor of 10, and by up to 10⁵. The other 14 were off by a median factor of about 6,000, and by up to 10¹⁰ or more, nearly all too low, as were all 7 at attractive centres.", "barriers": "Missed. The cross-sections' own had a value for only 11, which missed by 0.02 eV on average, or as much as their size. Of the 16 classical barriers on the curves, 8 were under 0.1 eV, and the rest were 0.12 to 2.3 eV. So a high barrier or a small cross-section here doesn't show that the real capture is slow."}, "known_error": "A random sample, of 69 levels of 25 defects, was repeated in HSE06 in a cell about twice as large, at one k-point. In gaps over 2 eV the levels moved by 0.3% of the gap on average, the relaxation energies by 1.5% of their mean and the barriers by 5% of theirs. In narrower gaps those were 1.3%, 7% and 27%, the last mostly in a few cases. Cross-sections typically moved under twofold, but at worst by over 10⁵ (in Ge). By the later, fuller set of those repeats, about one in nine distances between the minima, and one in seven Huang–Rhys factors, moved by 10% or more. Searching 26 crossings in all coordinates changed their barriers by about 20% of their mean, and lowered 5 by over 0.1 eV. In a small cell, VASP's HSE06 repeated 172 sums of the two relaxation energies to 0.3% of their mean in the wider gaps, and to 0.5% in the narrower. In one more it ended in another electronic state, and was 55% higher. A barrier that rests on an extended curve is rough. Searching 61 defects again, with three times the random moves, found a lower state at 7 of their 183 stable charges (4%).", "definitions": "Q is the mass-weighted distance along the straight line from the higher charge's minimum (x = 0) to the lower's (x = 1). A charge's relaxation energy is its energy at the other's structure above its own minimum. Its phonon energy is from the cell's curvature along Q about that minimum, and its Huang–Rhys factor counts the phonons in its relaxation. A barrier on the curves is the least classical energy at which the two states meet, with the carrier at its band's edge. Tunnelling or a crossing off the line can make a real activation energy far lower, and a repulsive centre's field adds to it. Marcus's is (released − λ)²/4λ, for the mean relaxation energy λ, where the two are within twofold. A capture is inverted if it releases more than the final charge's relaxation energy. Light's energies are vertical ones, between the level and that band's edge. They're given where they lie in the gap and both charges keep the carrier on the defect, and don't show that it glows. A width is at half height, for a Gaussian. It takes one vibration along the line for all those in the cell, and so is narrower than they would give wherever soft and stiff ones both take part. A cross-section is for direct capture by many phonons alone, into one final structure, and is the coefficient over √(3kT/m), with the density-of-states mass. It leaves out capture through excited or hydrogen-like states, other vibrations, Auger capture and light, so a real one can be far larger. The carrier is taken to be in its band, though many oxides trap holes by themselves. A host's atom between the sites, with an empty site beside it, has sometimes just swung aside by about 1 Å, with its bonds whole. A small v is a vacancy.", "notes_with_values_in_HSE06_unless_they_name_another_method": ["Some of these results are doubtful; see the notes after them."], "band_gap_eV": {"HSE06": 1.09, "DD-r²SCAN": 1.1, "HISS": 1.35, "r²SCAN": 0.77}, "level_above_valence_band_eV": {"HSE06": 0.86, "DD-r²SCAN": 0.86, "HISS": 1.14, "r²SCAN": 0.66}, "distance_between_the_minima_u½Å": {"HSE06": 2.62, "DD-r²SCAN": 2.52, "HISS": 2.6, "r²SCAN": 2.27}, "longest_move_of_an_atom_Å": {"HSE06": 0.14, "DD-r²SCAN": 0.13, "HISS": 0.14, "r²SCAN": 0.12}, "states": [{"charge": -1, "net_spin_μB": 2, "structure_in_HSE06": "One H lies between the sites, with 1 Ge at 1.53 Å. A 4-fold site of Si is empty, 1.02 Å from the H.", "relaxation_energy_eV": {"HSE06": 0.16, "DD-r²SCAN": 0.16, "HISS": 0.18, "r²SCAN": 0.12}, "phonon_energy_meV": {"HSE06": 14, "DD-r²SCAN": 14, "HISS": 15, "r²SCAN": 14}, "Huang_Rhys_factor": {"HSE06": 12.0, "DD-r²SCAN": 11.0, "HISS": 12.0, "r²SCAN": 8.7}}, {"charge": -2, "net_spin_μB": 1, "structure_in_HSE06": "One H lies between the sites, with 1 Ge at 1.53 Å. A 4-fold site of Si is empty, 1.02 Å from the H.", "relaxation_energy_eV": {"HSE06": 0.15, "DD-r²SCAN": 0.15, "HISS": 0.17, "r²SCAN": 0.1}, "phonon_energy_meV": {"HSE06": 14, "DD-r²SCAN": 14, "HISS": 15, "r²SCAN": 14}, "Huang_Rhys_factor": {"HSE06": 11.0, "DD-r²SCAN": 10.0, "HISS": 11.0, "r²SCAN": 7.1}}], "electron_capture": {"reaction": "v_Si–H_i(-1) + e⁻ → v_Si–H_i(-2)", "centre": "repulsive", "energy_released_eV": {"HSE06": 0.24, "DD-r²SCAN": 0.24, "HISS": 0.21, "r²SCAN": 0.12}, "barrier_rests_on_an_extended_curve_in": "HSE06, DD-r²SCAN and HISS", "barrier_on_the_curves_eV": {"HSE06": 0.02, "DD-r²SCAN": 0.02, "HISS": 0.0, "r²SCAN": 0.0}, "Marcus's_barrier_eV": {"HSE06": 0.01, "DD-r²SCAN": 0.01, "HISS": 0.0, "r²SCAN": 0.0}, "emitted_light_eV": {"HSE06": 0.09, "DD-r²SCAN": 0.09}, "absorbed_light_that_frees_the_carrier_eV": {"HSE06": 0.4, "DD-r²SCAN": 0.39, "HISS": 0.39, "r²SCAN": 0.24}, "direct_multiphonon_cross_section_at_300_K_cm²": {"HSE06": 1.3e-16, "DD-r²SCAN": 1.2e-16, "HISS": 1.4e-16, "r²SCAN": 2.1e-16}, "its_range_among_the_hybrids_in_decades": 0.1, "in_HSE06": {"coupling_eV_per_u½Å": 0.0065, "coupling_taken_at": "v_Si–H_i(-2)", "Sommerfeld_factor_at_300_K": 0.045, "coefficient_at_300_K_cm³_per_s": 2.7e-09, "cross_section_cm²": {"150 K": 4.8e-17, "450 K": 1.9e-16}, "its_activation_energy_near_300_K_eV": 0.03}}, "hole_capture": {"reaction": "v_Si–H_i(-2) + h⁺ → v_Si–H_i(-1)", "centre": "attractive", "energy_released_eV": {"HSE06": 0.86, "DD-r²SCAN": 0.86, "HISS": 1.14, "r²SCAN": 0.66}, "barrier_rests_on_an_extended_curve_in": "HSE06, DD-r²SCAN, HISS and r²SCAN", "barrier_on_the_curves_eV": {"HSE06": 1.18, "DD-r²SCAN": 1.26, "HISS": 1.45, "r²SCAN": 0.64}, "Marcus's_barrier_eV": {"HSE06": 0.77, "DD-r²SCAN": 0.83, "HISS": 1.33, "r²SCAN": 0.67}, "emitted_light_eV": {"HSE06": 0.69, "DD-r²SCAN": 0.7, "HISS": 0.96, "r²SCAN": 0.53}, "its_width_at_0_K_eV": {"HSE06": 0.11, "DD-r²SCAN": 0.11, "HISS": 0.13, "r²SCAN": 0.1}, "absorbed_light_that_frees_the_carrier_eV": {"HSE06": 1.01, "DD-r²SCAN": 1.01, "HISS": 1.31, "r²SCAN": 0.75}, "doubts_on_the_cross_section": "In HSE06 the capture releases over three times its relaxation energy, where one vibration gives far too little, and other routes usually take over. An attractive centre often captures much faster through its hydrogen-like states.", "direct_multiphonon_cross_section_at_300_K_cm²": {"HSE06": "under 1e-24", "DD-r²SCAN": "under 1e-24", "HISS": "under 1e-24", "r²SCAN": 4.2e-21}, "in_HSE06": {"coupling_eV_per_u½Å": 0.016, "coupling_taken_at": "v_Si–H_i(-1)", "Sommerfeld_factor_at_300_K": 11.0}}, "agreement_between_methods": {"the_level_lies": {"in the gap's upper half": "HSE06, DD-r²SCAN, HISS and r²SCAN"}, "the_lower_barrier_on_the_curves_is": {"the electron's": "HSE06, DD-r²SCAN, HISS and r²SCAN"}, "the_electron's_capture_is": {"inverted": "HSE06, DD-r²SCAN, HISS and r²SCAN"}, "the_hole's_capture_is": {"inverted": "HSE06, DD-r²SCAN, HISS and r²SCAN"}, "range_of_λ_among_the_hybrids_as_percent_of_its_mean": 15}, "atoms_in_HSE06": {"orbital_that_takes_the_carrier": "By Löwdin's projections at x = 0.5 and one k-point, which can make like atoms differ, it has 30% on Ge4 (mostly p) and 15% on Ge2 (mostly p), and 11% on the half of the atoms that is furthest from the defect.", "bonds_and_near_distances_that_change_most_Å_from_-1_to_-2": ["Ge2–Ge3 3.507 → 3.251", "Ge4–Ge1 3.919 → 3.792", "Ge4–Ge3 3.509 → 3.410", "Ge2–Si2 2.432 → 2.471", "Si1–Ge3 2.432 → 2.470", "Si5–Ge4 2.399 → 2.419", "Ge5–Si3 2.420 → 2.401", "Si4–Ge6 2.420 → 2.401", "Ge7–Si2 2.420 → 2.435"], "shortest_distances_between_a_vacancy's_neighbours_Å": ["Ge–Ge 3.51 → 3.25 (3.92 in the perfect crystal)", "Ge–Ge 3.51 → 3.41 (3.92 in the perfect crystal)", "Ge–Ge 3.51 → 3.41 (3.92 in the perfect crystal)", "Ge–Ge 3.92 → 3.79 (3.92 in the perfect crystal)", "Ge–Ge 3.92 → 3.84 (3.92 in the perfect crystal)", "Ge–Ge 3.92 → 3.85 (3.92 in the perfect crystal)"], "columns": "atom | place at x = 0, in Å from the defect's middle | move to x = 1, in Å | moments at x = 0 and 1, in μB", "nearest_atoms": ["H1 | 0.29 0.30 -0.30 | 0.04 -0.03 0.03 | 0.03 0.01", "Ge1 | 1.18 1.18 -1.18 | 0.00 -0.01 0.01 | 0.01 0.01", "Ge2 | -1.58 0.90 1.58 | -0.02 -0.06 -0.13 | 0.30 0.20", "Ge3 | -1.58 -1.58 -0.90 | -0.02 0.12 0.06 | 0.30 0.20", "Ge4 | 0.90 -1.58 1.58 | -0.02 0.08 -0.08 | 0.30 0.02", "Si1 | -0.32 -3.01 -2.41 | -0.02 0.06 0.06 | 0.06 0.06", "Si2 | -0.32 2.40 3.01 | -0.02 -0.06 -0.06 | 0.06 0.06", "Si3 | 2.41 -3.01 0.32 | 0.01 0.00 0.07 | 0.06 0.01", "Si4 | 2.41 -0.32 3.01 | 0.01 -0.07 0.00 | 0.06 0.01", "Si5 | -0.30 -3.06 3.06 | 0.07 0.03 -0.03 | 0.03 0.00", "Ge5 | 3.83 -4.43 1.67 | 0.02 -0.02 0.00 | 0.03 0.00", "Ge6 | 3.83 -1.67 4.43 | 0.02 0.00 0.02 | 0.03 0.00", "Ge7 | -1.67 3.83 4.43 | 0.01 -0.03 -0.03 | 0.03 0.03"]}, "curves_in_HSE06": {"columns": "x | Q in u½Å | the cell's energy in eV above its own minimum, of v_Si–H_i(-1) | of v_Si–H_i(-2). Brackets mark a point that the curve leaves out, as one charge's electrons are changing their state there or before it, and a dash one that wasn't obtained.", "points": ["-3.97 | -10.42 | 2.582 | –", "-2.89 | -7.59 | 1.394 | –", "-1.89 | -4.96 | 0.599 | –", "-0.92 | -2.41 | 0.141 | (0.359)", "0.00 | 0.00 | 0.000 | 0.152", "0.25 | 0.66 | 0.010 | 0.088", "0.50 | 1.31 | 0.041 | 0.040", "0.75 | 1.97 | 0.093 | 0.010", "1.00 | 2.62 | 0.164 | 0.000", "1.94 | 5.08 | 0.597 | 0.150", "2.86 | 7.50 | (1.232) | 0.624", "3.72 | 9.76 | – | 1.439", "4.54 | 11.90 | – | 2.665"]}, "host_crystal": {"primitive_cell_Å": ["2.7734 -2.7734 0.0000", "-2.7734 0.0000 -2.7734", "2.7734 2.7734 0.0000"], "supercell_matrix": [[3, 6, 3], [3, 0, 3], [3, 0, -3]], "nearest_image_Å": 16.6, "means_over_directions_in_HSE06": {"optical_permittivity": 12.37, "static_permittivity": 12.4}, "masses_of_one_band_and_valley_in_HSE06": {"electron": {"density_of_states": 0.33, "harmonic_mean": 0.26}, "hole": {"density_of_states": 0.46, "harmonic_mean": 0.16}}}, "notes_on_the_results": {"notes_with_values_in_HSE06_unless_they_name_another_method": ["v_Si–H_i(-1) has parallel spins that are shared among several atoms, which a hybrid's single determinant may favour too much.", "In the search for starts v_Si–H_i(-1) had another spin within 0.1 eV, so its spin is undecided."]}, "run_times": ["HSE06 relaxation and search for lower electronic states in our DFT code, 3 runs (216 atoms): 52 to 63 s each on one H100.", "HSE06 in our DFT code: both charges' relaxations, the points of both curves, and the searches for lower electronic states (216 atoms): 654 s on one H100.", "HSE06 relaxation of the perfect supercell, and band edges in the primitive cell, in our DFT code (216 atoms): 21 s on one H200.", "HSE06 electron–phonon couplings with the band edges in our DFT code (216 atoms): 726 s on one H100.", "DD-r²SCAN in our DFT code: both charges' relaxations, the points of both curves, and the searches for lower electronic states (216 atoms): 848 s on one H100.", "DD-r²SCAN relaxation of the perfect supercell, and band edges in the primitive cell, in our DFT code (216 atoms): 23 s on one H200.", "HISS in our DFT code: both charges' relaxations, the points of both curves, and the searches for lower electronic states (216 atoms): 797 s on one H100.", "HISS relaxation of the perfect supercell, and band edges in the primitive cell, in our DFT code (216 atoms): 36 s on one H200.", "r²SCAN in our DFT code: both charges' relaxations, the points of both curves, and the searches for lower electronic states (216 atoms): 5,929 s on 32 vCPUs (AMD EPYC 9755).", "r²SCAN relaxation of the perfect supercell, and band edges in the primitive cell, in our DFT code (216 atoms): 63 s on 32 vCPUs (AMD EPYC)."]}